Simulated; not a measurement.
{"formula": "MgSn3", "space_group": "I4/mmm", "property": "plasma frequency and Fermi velocity", "method": {"name": "r²SCAN", "program": "The DFT code and BoltzTraP2 26.3.1", "known_error": "In our tests on 28 metals, its plasma frequencies missed the measured ones by 13% in the median and were mostly too high, most of all in the magnets Fe and FeSn, at 1.7 and 2.6 times the measured."}, "notes": ["BoltzTraP2 interpolated the bands from 3434 irreducible k-points. The sums over the Fermi surface are at 300 K, without spin–orbit coupling. The plasma frequency is Drude's, unscreened. All electrons are taken to have one mean free path λ, which isn't calculated. Correlations that make electrons heavier are left out.", "The remaining notes are on the crystal's structure and ground state.", "r²SCAN puts grey tin, the reference for Sn, about 0.1 eV per atom too far below white tin, the metal (against the real difference in Mehl et al., arXiv:2010.07168). So a metal's formation energy can be about 0.1 eV too high for each Sn atom, as our fit to measured intermetallics also finds, with a wide scatter. That changes its energy above the hull only where elemental Sn is a competing phase."], "caution": "The crystal's structure or ground state is in some doubt; see the notes after the results.", "values": {"plasma_frequency_eV": 8.72, "rms_fermi_velocity_1e5_m_per_s": 13.1, "resistivity_times_mean_free_path_1e-16_ohm_m2": 8.76, "lowest_plasma_frequency_eV": 8.34, "highest_plasma_frequency_eV": 9.43, "resistivity_times_mean_free_path_along_best_axis_1e-16_ohm_m2": 7.24, "resistivity_times_mean_free_path_along_worst_axis_1e-16_ohm_m2": 9.79}, "structure": {"cell": {"a": 4.555, "c": 9.842}, "sites": [["Mg", "2a", 0, 0, 0], ["Sn", "2b", 0, 0, 0.5], ["Sn", "4d", 0, 0.5, 0.25]], "relaxed_in": "r²SCAN", "starting_structure": "a calculated one from the Materials Project"}, "ground_state": {"method": "r²SCAN", "program": "dft", "energy_above_hull_meV_per_atom": 195, "magnetic_order": "none"}, "notes_on_the_results": {"notes": ["The plasma frequency is 8.34 eV in the ab plane and 9.43 along c, with a root mean square of 8.72. On their own k-mesh, these sums have 0.43 states per eV and atom at the Fermi level.", "The resistivity times λ is 9.79 × 10⁻¹⁶ Ω m² in the ab plane and 7.24 along c, with a harmonic mean of 8.76.", "The remaining notes are on the crystal's structure and ground state.", "Another structure of this formula, one from the Materials Project in space group Pm-3m, lies 8 meV per atom below the crystal."]}, "run_times": {"this_property": ["r²SCAN single point with band energies, 7 runs (4 atoms, 432 k-points): from 9 s (bands at 84 k-points) to 19 s (bands at 320 k-points) on 4 vCPUs (Intel Xeon), summing to 1.7 min.", "r²SCAN single point with band energies, 2 runs (4 atoms, 432 k-points): 8 s (bands at 1,221 k-points) and 22 s (bands at 3,434 k-points) on 16 vCPUs (AMD EPYC).", "BoltzTraP2, band interpolation and Boltzmann transport, 4 runs (4 atoms, 5 bands): from 9 s (180 irreducible k-points) to 18 s (1,221 irreducible k-points) on 4 vCPUs (AMD EPYC), summing to 48 s.", "BoltzTraP2, band interpolation and Boltzmann transport (4 atoms, 5 bands, 3,434 irreducible k-points): 3.0 min on 32 vCPUs (AMD EPYC).", "Together these used 1.9 vCPU-hours."]}}